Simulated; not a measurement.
{"formula": "LaRhPdGa2", "space_group": "I-4m2", "property": "optical response and colour of a metal", "method": {"name": "r²SCAN", "program": "dft", "known_error": "In our tests on 21 metals, its reflectance near 633 nm missed the measured one by 4 percentage points in the median, but by 19 to 28 in copper, TiN and AuAl₂, and in an earlier test by 38 in VN."}, "notes": ["The spectrum is that of independent particles, without local fields or spin–orbit coupling. The free electrons' damping isn't calculated, but taken as 0.1 eV. The transitions between bands are smeared by 0.1 eV, and their lifetimes, which would smooth peaks and dips, are left out.", "A reflectance is a flat surface's at normal incidence, and the colour is that of its mirror reflection in daylight. They and ε are means over polarisations. The film is free-standing and has that mean ε, and the sunlight is AM1.5G. The sphere is far smaller than the wavelength, and a value for a range is a mean over photon energy.", "r²SCAN misplaces the f levels of La, so the transitions from or to them are unreliable.", "The lowest plasmon is taken as the first energy at which ε₁ rises through zero with an ε₂ under 2, or under 5 if that zero is sharp. The strongest peak of energy loss can lie far higher. Over 8 eV ε₁ often grazes zero, so the plasmon can be many eV wide, and another zero could have counted. Its energy hasn't been tested against measurement."], "structure": {"cell": {"a": 4.244, "c": 10.609}, "sites": [["La", "2a", 0, 0, 0], ["Rh", "2c", 0, 0.5, 0.25], ["Pd", "2d", 0, 0.5, 0.75], ["Ga", "4e", 0, 0, 0.3734]], "relaxed_in": "r²SCAN", "starting_structure": "a calculated one from the Alexandria database"}, "values": {"unscreened_plasma_energy_of_free_electrons_eV": 4.54, "least_unscreened_plasma_energy_over_polarisations_eV": 3.66, "polarisation_of_plasmon_and_onset": "along c", "lowest_plasmon_eV": 12.65, "interband_onset_eV": null, "reflectance_percent": {"450 nm": 48, "550 nm": 50, "633 nm": 58, "650 nm": 59}, "permittivity_at_633_nm": {"ε1": -5.3, "ε2": 16}, "interband_ε2": {"0.5 eV": 50, "0.75 eV": 46, "1 eV": 32, "1.25 eV": 22, "1.5 eV": 18, "2 eV": 15, "3 eV": 8.8, "5 eV": 8.3}, "plasmonic_quality_−ε1/ε2_at_633_nm": 0.32, "colour_CIELAB": {"L*": 77, "a*": 2, "b*": 4, "C*": 5}, "sunlight_absorbed_by_an_opaque_piece_percent": 39, "daylight_through_a_10_nm_film_percent": 31, "width_of_hyperbolic_range_eV": 0.0, "absorption_of_a_small_sphere_in_water_um2_per_um3": {"400 to 700 nm": 23, "700 to 1350 nm": 5.9}, "mean_interband_ε2_from_800_to_2500_nm": 33}, "ground_state": {"method": "r²SCAN", "program": "dft", "energy_above_hull_meV_per_atom": 41, "magnetic_order": "none"}, "notes_on_the_results": {"notes": ["The free electrons' plasma energy is 4.54 eV (3.7 across c and 5.9 along c). The plasmon is given for light polarised along c, where the crystal conducts best. That polarisation's ε₁ first rises through zero at 2.24 eV, but with an ε₂ of 7.8 that is too damped to count as a plasmon. The lowest zero that is sharp, or has little loss, is the plasmon at 12.65 eV.", "Up to 8 eV, the mean ε₂ of the transitions between bands has a local peak of 8.9 at 4.8 eV. For light polarised along c, the ε₂ of the transitions between bands is already over 1 at 0.3 eV, the lowest energy that is looked at, so no onset is given. A clear window, in which it stays under 1 just above the plasmon, is looked for only where the plasmon lies under 5 eV.", "At 633 nm, depending on the polarisation, it reflects 60% across c and 54% along c, a contrast of 7 points by the unrounded values.", "The absorption of a small sphere of it in water has no strong, clear peak between 0.5 and 5 eV, but rises to 63 μm² per μm³ by 5 eV. The sphere's plasmon needs ε₁ near −3.5 and a small ε₂.", "From 2.25 eV to 4.08 eV, ε₁ is negative for one polarisation and positive for another, and that is the widest of several such stretches. But to count as hyperbolic it has to be larger in size than ε₂ in both, and no such range is 0.05 eV wide. Within that stretch it comes nearest at 2.92 eV, where ε is −2.8 + 8.8i across c and 2.3 + 8.6i along c.", "The remaining notes are on the crystal's structure and ground state.", "The crystal lies 41 meV per atom above another structure of this formula, one from OQMD in space group P4/nmm."]}, "run_times": {"this_property": ["r²SCAN single point with independent-particle optics (5 atoms, 600 k-points, 89 bands, k·p interpolation between the k-points): 1.7 min on 4 vCPUs (Intel Xeon)."]}}